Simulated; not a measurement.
{"formula": "C12H12Cl4Cu2N6", "space_group": "C2/c", "property": "surface energy and band edges", "of": {"face": "(1 1 -1)", "termination": "H (out of 3 H), with 2 H (out of 3 H) at 0.21 Å and 2 H at 0.48 Å beneath it as cut"}, "method": {"name": "r²SCAN+rVV10 on a slab, with HSE06 for the band edges that are marked so", "program": "dft", "known_error": "Magnets with a gap are untested, and on ten faces of other crystals ionisation energies were on average 0.8 eV too low in r²SCAN and 0.4 eV off in HSE06, and up to 1.7 and 1.1 too low."}, "notes": ["The slab was started in the crystal's magnetic order, and no other was tried at the face.", "The band edges are the crystal's own, and leave out the face's states in the gap.", "Layers, chains or molecules can stay where the learned potential left them, with forces under the limit, so the outer atoms' moves are unsure.", "The moments are sizes, for each element's outermost atoms, however deep those lie. Each is within a sphere whose radius is about 0.4 of its atom's shortest bond, so a change in that bond at the face changes the value by that alone.", "The cut isn't flat, but goes round some atoms.", "The cut breaks only hydrogen bonds, 1.6 H···Cl (2.30 Å) per nm², for the two new faces together.", "The slab's atoms weren't shaken in DFT, so any distortion that orders the orbitals at the face may have been missed. In our tests with a U on six faces whose ions have a choice of orbitals, shaking lowered two surface energies, by 12 and 23%.", "The slab is bare and stoichiometric. A learned potential (PET-OMat) chose its cut and starting positions, from which r²SCAN+rVV10 relaxed it, with its middle held. A reconstruction may have been missed.", "The remaining notes are on the crystal's structure and ground state.", "r²SCAN binds monovalent Cu in halides too weakly against divalent Cu and the metal, by 0.3 to 0.5 eV for each Cu atom in our tests against measurement. So it makes the real CuCl, CuBr and CuI unstable, and halides with less Cu too stable.", "Without a U, the gap in r²SCAN+rVV10 of a compound with moments on an open d shell can be several times too narrow.", "r²SCAN+rVV10 can choose the wrong magnetic order, or give one to a crystal that really has none."], "structure": {"cell": {"a": 15.321, "b": 7.832, "c": 15.164, "beta": 115.75}, "sites": [["Cu", "8f", 0.1318, 0.1683, 0.4071], ["C", "8f", 0.0135, 0.1869, 0.6153], ["C", "8f", 0.0303, 0.2968, 0.0699], ["C", "8f", 0.0494, 0.3414, 0.1709], ["C", "8f", 0.0755, 0.2621, 0.9388], ["C", "8f", 0.0776, 0.1682, 0.5734], ["C", "8f", 0.0974, 0.3212, 0.0326], ["N", "8f", 0.0139, 0.281, 0.2997], ["N", "8f", 0.0556, 0.2189, 0.4822], ["N", "8f", 0.1259, 0.4351, 0.2253], ["H", "8f", 0.035, 0.1392, 0.6888], ["H", "8f", 0.1285, 0.2742, 0.9099], ["H", "8f", 0.1477, 0.1085, 0.6126], ["H", "8f", 0.147, 0.4457, 0.2985], ["H", "8f", 0.1668, 0.3814, 0.0751], ["H", "8f", 0.1767, 0.4663, 0.2019], ["Cl", "8f", 0.1801, 0.0419, 0.3029], ["Cl", "8f", 0.2421, 0.4551, 0.4614]], "relaxed_in": "r²SCAN+rVV10", "starting_structure": "a measured one from the Crystallography Open Database", "slab": {"atoms": 216, "thickness_A": 20.1, "surface_cell": {"a": 8.6, "b": 14.25, "gamma": 93.3}}}, "values": {"surface_energy_J_per_m2": 0.17, "ionisation_energy_eV": 5.57, "electron_affinity_eV": 4.34, "ionisation_energy_hse06_eV": 6.3, "electron_affinity_hse06_eV": 3.43, "gap_at_face_eV": 1.07, "filled_surface_states_above_valence_top_eV": 0.17, "tensile_surface_stress_averaged_over_directions_N_per_m": 0.0, "outer_atoms_move_out_from_slab_middle_A": {"H": -0.38}, "moment_within_spheres_of_topmost_atoms_μB": {"Cu": 0.59}, "their_moment_within_spheres_in_the_crystal_μB": {"Cu": 0.59}}, "ground_state": {"method": "r²SCAN+rVV10", "program": "dft", "energy_above_hull_meV_per_atom": 215, "magnetic_order": "antiferromagnetic"}, "notes_on_the_results": {"notes": ["The remaining notes are on the crystal's structure and ground state.", "Its volume ends 5% smaller than in the measured structure from which it began. The calculation leaves out thermal and zero-point expansion."]}, "run_times": {"this_property": ["The learned potential PET-OMat, first guess at the structure, which DFT may not use (72 atoms): 31 s on 4 vCPUs (Intel Xeon).", "The learned potential PET-OMat, screening and relaxations of candidate slabs, 6 runs: from 9 s (at most 96 atoms) to 6.1 min (at most 200 atoms, 3 faces) on 16 vCPUs (Intel Xeon), summing to 15 min.", "r²SCAN+rVV10 relaxation in a fixed cell, 8 runs (spin-polarised, cell with vacuum): from 2.9 min (144 atoms, 6 k-points, 12 steps) to 9.5 min (216 atoms, 6 k-points, 13 steps) on 16 vCPUs, summing to 40 min.", "r²SCAN+rVV10 single point, 15 runs (spin-polarised): from 20 s (72 atoms, 18 k-points) to 5.7 min (216 atoms, 9 k-points, cell with vacuum) on 16 vCPUs, summing to 25 min.", "r²SCAN+rVV10 single point with band energies, 5 runs (spin-polarised): from 61 s (72 atoms, 12 k-points, bands at 1 k-point) to 11 min (216 atoms, 9 k-points, bands at 20 k-points, cell with vacuum) on 16 vCPUs, summing to 25 min.", "HSE06 single point with band energies (72 atoms, 12 k-points, bands at 4 k-points, spin-polarised): 1.9 min on 32 vCPUs (Intel Xeon).", "HSE06 single point, 4 runs (144 atoms, spin-polarised, cell with vacuum): from 3.1 min (2 k-points) to 9.2 min (4 k-points) on 16 vCPUs (AMD EPYC), summing to 21 min.", "Together these used 35 vCPU-hours.", "These runs were for 4 cuts of its faces together."]}}